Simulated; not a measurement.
{"material": "amorphous Al₀.₈P₀.₂O₁.₇ on GaN", "family": "amorphous insulators on GaN and silicon carbide", "design": {"channel": "GaN", "host": "Al", "guest": "P", "share": 0.2, "nitrogen": 0}, "what": "one cell of amorphous Al₀.₈P₀.₂O₁.₇", "formula": "Al35O75P9", "method": "Quenched from the melt with the learned potential PET-MAD, which also gave the vibrations, and relaxed with its cell in r²SCAN (our DFT code). The gap with vibrations is from one snapshot, so its difference from the gap at rest is noisy. A gap is at Γ. It passes over one filled level for every 20 anions, and up to as many empty ones that are spread over fewer than ten atoms. Our DFT code is version 0.2.0, and VASP is version 6.6.1, in our patched build r10. PET-MAD gives forces in two ways, as the gradient of its energy and by a quicker direct prediction, which needn't agree with it. This cell was quenched with the gradient, and the glasses in the method's own check against measurements with the direct forces. The optical permittivity is from r²SCAN in VASP.", "check_against_measurements": {"summary": "Barriers for holes were compared with 18 photoemission values from three groups, mostly of simple oxides on GaN. A change of insulator within one group's values was 0.63 eV off, against 1.03 eV for predicting no change, but among the metal oxides alone it was hardly better than predicting no change. Barriers for electrons failed the same check (1.6 eV off, no better than no change), and oxynitrides, the interface's own dipole and the other properties are unchecked.", "properties": {"barrier for holes": {"bar": "missed, with an error in a change of 0.63 eV, where 0.5 was allowed and predicting no change gives 1.03", "least_change_taken_as_resolved": "0.65 eV"}}, "failed": {"barrier for electrons": "an error in a change of 1.63 eV, against a bar of 0.50 and 1.60 for predicting no change"}}, "known_limit": "Against 12 measured cases on GaN and SiC, ten of this method's conduction edges were within about 0.8 eV, as often high as low. MgO's was about 3 eV too low, and that of an oxide of Al and Ti 1.5 eV too high. So a change in the barrier for electrons between insulators was no better than predicting none.", "caveats": ["By our own rule, a cell is partly crystallised if its cations' strongest Bragg peak is over half a perfect crystal's. Glassy ones have 0.15 to 0.4 of it, and some lie between.", "The hybrid's gaps of these glasses can miss those of real films by about 2 eV either way. Silica's is 9.9 eV against a measured 8.9 (Afanas'ev and Stesmans, 2000), and MgO's barriers on GaN are 2.3 eV for holes and 0.1 for electrons, against a measured 1.2 and 2.8 (Supardan and colleagues, 2019)."], "quench_ps": 14.7, "partly_crystallised": false, "density_g_cm3": 2.562, "optical_permittivity_zz": 2.341, "gap_ev": {"r2scan": 4.828, "hse06": 5.952, "dielectric_dependent_pbe0": 8.513, "dielectric_dependent_pbe0_with_vibrations": 8.108}, "cations": {"Al": {"anions_around": 4.314, "median_bond_angstrom": 1.786}, "P": {"anions_around": 4.0, "median_bond_angstrom": 1.531}}, "largest_force_left_ev_angstrom": 0.029, "structure_from_learned_potential": {"lattice_angstrom": [[11.646, 0.0, 0.0], [0.0, 11.646, 0.0], [0.0, 0.0, 11.646]], "sites_fractional": [["O", 0.8846, 0.1359, 0.8695], ["O", 0.4699, 0.9188, 0.8143], ["O", 0.4209, 0.8733, 0.044], ["O", 0.1288, 0.5127, 0.1428], ["O", 0.9511, 0.4017, 0.3026], ["O", 0.6906, 0.15, 0.1135], ["O", 0.2634, 0.6709, 0.7872], ["P", 0.9676, 0.4392, 0.9433], ["O", 0.8311, 0.9867, 0.0739], ["O", 0.8173, 0.7661, 0.0609], ["O", 0.4391, 0.4943, 0.9303], ["O", 0.3472, 0.8367, 0.3586], ["O", 0.4815, 0.2248, 0.9838], ["O", 0.2654, 0.6607, 0.0069], ["Al", 0.0055, 0.1315, 0.7786], ["O", 0.3437, 0.418, 0.1441], ["Al", 0.1922, 0.0145, 0.835], ["Al", 0.9726, 0.8647, 0.749], ["O", 0.1581, 0.3939, 0.7232], ["P", 0.825, 0.4131, 0.338], ["O", 0.2564, 0.8979, 0.166], ["Al", 0.421, 0.2194, 0.6643], ["P", 0.5796, 0.9944, 0.3183], ["Al", 0.3583, 0.6223, 0.8943], ["Al", 0.6711, 0.7432, 0.1177], ["O", 0.2837, 0.3157, 0.9723], ["Al", 0.2867, 0.9304, 0.0245], ["O", 0.1215, 0.279, 0.1608], ["O", 0.6114, 0.2675, 0.5238], ["Al", 0.1803, 0.6681, 0.145], ["Al", 0.3563, 0.1858, 0.9204], ["Al", 0.1981, 0.387, 0.084], ["O", 0.8593, 0.857, 0.8414], ["O", 0.3189, 0.6823, 0.5218], ["P", 0.142, 0.1981, 0.2645], ["O", 0.7503, 0.4199, 0.2282], ["Al", 0.9349, 0.6786, 0.0531], ["O", 0.1716, 0.3826, 0.5085], ["O", 0.4951, 0.6923, 0.8853], ["O", 0.7134, 0.6832, 0.2606], ["Al", 0.7807, 0.8894, 0.9611], ["O", 0.2515, 0.2409, 0.3219], ["Al", 0.7561, 0.3852, 0.8035], ["O", 0.1519, 0.074, 0.2201], ["O", 0.6886, 0.9652, 0.2326], ["Al", 0.4436, 0.8077, 0.4748], ["O", 0.7037, 0.2419, 0.8713], ["O", 0.1288, 0.7689, 0.2757], ["O", 0.5284, 0.7671, 0.2056], ["Al", 0.6364, 0.486, 0.1597], ["Al", 0.2946, 0.3217, 0.4431], ["O", 0.4789, 0.0791, 0.6789], ["Al", 0.5781, 0.5687, 0.926], ["Al", 0.709, 0.1906, 0.4433], ["O", 0.5849, 0.375, 0.0719], ["O", 0.074, 0.7315, 0.0378], ["O", 0.7272, 0.3834, 0.6572], ["O", 0.2888, 0.9868, 0.7195], ["Al", 0.1582, 0.7357, 0.8966], ["O", 0.9524, 0.5699, 0.9418], ["O", 0.8113, 0.5261, 0.4024], ["Al", 0.4322, 0.3748, 0.0245], ["Al", 0.195, 0.3085, 0.8363], ["O", 0.4361, 0.8786, 0.6068], ["O", 0.2884, 0.0629, 0.9558], ["O", 0.7523, 0.0956, 0.7028], ["O", 0.0768, 0.755, 0.7567], ["Al", 0.1838, 0.7019, 0.6448], ["Al", 0.572, 0.6687, 0.3117], ["O", 0.9256, 0.6094, 0.1923], ["O", 0.6978, 0.0291, 0.9012], ["O", 0.9302, 0.9102, 0.6031], ["O", 0.3268, 0.4804, 0.6241], ["O", 0.0523, 0.9875, 0.7854], ["P", 0.7606, 0.1178, 0.8323], ["O", 0.8514, 0.1085, 0.2449], ["Al", 0.6276, 0.2395, 0.0119], ["O", 0.1272, 0.5669, 0.6065], ["Al", 0.1383, 0.9238, 0.263], ["O", 0.0421, 0.1985, 0.3503], ["O", 0.3676, 0.4531, 0.4006], ["P", 0.7674, 0.0548, 0.162], ["O", 0.202, 0.8793, 0.9146], ["O", 0.6813, 0.4931, 0.861], ["O", 0.9035, 0.3832, 0.8436], ["P", 0.604, 0.3667, 0.6106], ["O", 0.5138, 0.6718, 0.4485], ["Al", 0.2344, 0.7305, 0.3904], ["O", 0.6102, 0.1132, 0.3618], ["O", 0.0974, 0.4008, 0.94], ["Al", 0.4187, 0.5502, 0.5168], ["O", 0.9246, 0.3983, 0.061], ["Al", 0.3754, 0.5091, 0.2616], ["O", 0.5271, 0.5331, 0.2539], ["O", 0.4749, 0.999, 0.2416], ["O", 0.3289, 0.2349, 0.7832], ["O", 0.6401, 0.8393, 0.9985], ["O", 0.2875, 0.6325, 0.2631], ["O", 0.1303, 0.1733, 0.8453], ["O", 0.3663, 0.235, 0.5324], ["Al", 0.4071, 0.8629, 0.2074], ["Al", 0.9961, 0.842, 0.4755], ["Al", 0.9884, 0.472, 0.1791], ["Al", 0.8487, 0.6545, 0.3223], ["O", 0.0254, 0.9592, 0.3714], ["Al", 0.8698, 0.054, 0.6072], ["O", 0.5698, 0.9018, 0.4096], ["O", 0.6376, 0.6019, 0.062], ["P", 0.4181, 0.9658, 0.7031], ["O", 0.133, 0.7823, 0.5125], ["O", 0.9693, 0.1559, 0.6402], ["O", 0.9007, 0.7549, 0.4101], ["P", 0.196, 0.4561, 0.6143], ["Al", 0.5096, 0.8366, 0.9306], ["O", 0.8246, 0.0891, 0.4675], ["O", 0.7942, 0.3055, 0.4021], ["Al", 0.9416, 0.0883, 0.3647], ["O", 0.528, 0.3202, 0.7077], ["O", 0.5527, 0.4759, 0.5599]]}, "structure_after_r2scan": {"lattice_angstrom": [[11.898, 0.261, 0.242], [0.261, 11.64, -0.132], [0.242, -0.132, 11.353]], "sites_fractional": [["O", 0.872, 0.134, 0.8754], ["O", 0.4752, 0.9293, 0.8186], ["O", 0.4279, 0.8843, 0.0498], ["O", 0.1359, 0.5109, 0.1408], ["O", 0.9484, 0.3949, 0.2932], ["O", 0.684, 0.1548, 0.1325], ["O", 0.2682, 0.6692, 0.7939], ["P", 0.9685, 0.4475, 0.9224], ["O", 0.8194, 0.9896, 0.0602], ["O", 0.8205, 0.7619, 0.0698], ["O", 0.4484, 0.5006, 0.9331], ["O", 0.3545, 0.8291, 0.3671], ["O", 0.4761, 0.2258, 0.9804], ["O", 0.276, 0.6737, 0.0201], ["Al", 0.0006, 0.1342, 0.7895], ["O", 0.3562, 0.4099, 0.1509], ["Al", 0.1876, 0.0211, 0.8494], ["Al", 0.9806, 0.87, 0.7515], ["O", 0.149, 0.3526, 0.6889], ["P", 0.8244, 0.4098, 0.332], ["O", 0.271, 0.9206, 0.1853], ["Al", 0.4133, 0.2141, 0.6553], ["P", 0.5861, 0.9892, 0.3276], ["Al", 0.3643, 0.6287, 0.9001], ["Al", 0.6732, 0.7384, 0.1197], ["O", 0.278, 0.327, 0.9697], ["Al", 0.2932, 0.9417, 0.0354], ["O", 0.1191, 0.2893, 0.1651], ["O", 0.5999, 0.2842, 0.5019], ["Al", 0.1835, 0.6647, 0.1497], ["Al", 0.351, 0.1921, 0.9226], ["Al", 0.2174, 0.3846, 0.1036], ["O", 0.8601, 0.862, 0.8373], ["O", 0.3057, 0.6643, 0.5294], ["P", 0.1327, 0.1973, 0.2625], ["O", 0.7529, 0.4179, 0.2218], ["Al", 0.9399, 0.673, 0.0552], ["O", 0.1744, 0.4002, 0.4801], ["O", 0.4951, 0.6992, 0.8875], ["O", 0.7139, 0.6818, 0.2654], ["Al", 0.7891, 0.8715, 0.9676], ["O", 0.2451, 0.2252, 0.3147], ["Al", 0.7579, 0.3991, 0.7903], ["O", 0.1285, 0.0769, 0.2041], ["O", 0.6923, 0.9597, 0.2341], ["Al", 0.4561, 0.8103, 0.4752], ["O", 0.7082, 0.2689, 0.8633], ["O", 0.1408, 0.7748, 0.2691], ["O", 0.5325, 0.7649, 0.2063], ["Al", 0.6409, 0.4762, 0.1496], ["Al", 0.2958, 0.3158, 0.4304], ["O", 0.4711, 0.071, 0.6626], ["Al", 0.5817, 0.5762, 0.921], ["Al", 0.7102, 0.1945, 0.4446], ["O", 0.5902, 0.367, 0.062], ["O", 0.075, 0.7225, 0.0374], ["O", 0.7152, 0.3727, 0.6474], ["O", 0.2896, 0.9869, 0.7321], ["Al", 0.1646, 0.7436, 0.9028], ["O", 0.9389, 0.5769, 0.9316], ["O", 0.8087, 0.5229, 0.4027], ["Al", 0.4432, 0.3769, 0.0196], ["Al", 0.1867, 0.309, 0.8276], ["O", 0.432, 0.8642, 0.6166], ["O", 0.285, 0.0729, 0.9656], ["O", 0.7474, 0.0956, 0.7058], ["O", 0.087, 0.7619, 0.7626], ["Al", 0.1855, 0.6916, 0.6465], ["Al", 0.5736, 0.6627, 0.3125], ["O", 0.9303, 0.6015, 0.1927], ["O", 0.6664, 0.0833, 0.9149], ["O", 0.936, 0.9117, 0.6053], ["O", 0.3144, 0.4637, 0.6272], ["O", 0.0532, 0.9901, 0.798], ["P", 0.7523, 0.1385, 0.8334], ["O", 0.8529, 0.0972, 0.2425], ["Al", 0.6231, 0.2188, 0.0046], ["O", 0.1196, 0.5582, 0.6301], ["Al", 0.1385, 0.9288, 0.2612], ["O", 0.0362, 0.2004, 0.3561], ["O", 0.3804, 0.4404, 0.4011], ["P", 0.7636, 0.0547, 0.1633], ["O", 0.2019, 0.8876, 0.9343], ["O", 0.6845, 0.5189, 0.8329], ["O", 0.901, 0.3912, 0.8263], ["P", 0.5927, 0.3663, 0.6097], ["O", 0.5076, 0.6662, 0.4509], ["Al", 0.2409, 0.7279, 0.3939], ["O", 0.6165, 0.1024, 0.3808], ["O", 0.095, 0.4225, 0.9001], ["Al", 0.4081, 0.5409, 0.5256], ["O", 0.9388, 0.399, 0.0446], ["Al", 0.3861, 0.5066, 0.2664], ["O", 0.5318, 0.5305, 0.2489], ["O", 0.4821, 0.9991, 0.2562], ["O", 0.3221, 0.2302, 0.7806], ["O", 0.6472, 0.8353, 0.9933], ["O", 0.2871, 0.6225, 0.2705], ["O", 0.1217, 0.1774, 0.8549], ["O", 0.3573, 0.2267, 0.5234], ["Al", 0.4138, 0.8682, 0.2153], ["Al", 0.9977, 0.8375, 0.4725], ["Al", 0.9976, 0.4618, 0.1703], ["Al", 0.8471, 0.651, 0.3248], ["O", 0.0263, 0.9593, 0.3729], ["Al", 0.8704, 0.0551, 0.6112], ["O", 0.5765, 0.8927, 0.4156], ["O", 0.6453, 0.5975, 0.0581], ["P", 0.416, 0.9638, 0.7066], ["O", 0.1304, 0.7744, 0.5108], ["O", 0.9641, 0.1536, 0.649], ["O", 0.9049, 0.7527, 0.4069], ["P", 0.1878, 0.4454, 0.6069], ["Al", 0.5166, 0.8423, 0.9314], ["O", 0.826, 0.0932, 0.4715], ["O", 0.7957, 0.302, 0.3957], ["Al", 0.9405, 0.0897, 0.3637], ["O", 0.5199, 0.3068, 0.7029], ["O", 0.5388, 0.483, 0.5811]]}, "run_times": ["r²SCAN and HSE06 on the channel's crystal in our DFT code (4 atoms): 11 s on 16 vCPUs (Intel Xeon).", "melt and quench of the insulator on the channel with PET-MAD, 10 runs (301 atoms): 725 to 1,901 s each on 16 vCPUs (AMD EPYC, Intel Xeon).", "r²SCAN relaxation of the stack in our DFT code, 10 runs (391 atoms): 341 to 1,658 s each on 16 vCPUs (AMD EPYC, Intel Xeon).", "melt, quench and vibrations of the glass with PET-MAD, on its energy's gradient, 6 runs (119 atoms): 1,978 to 2,913 s each on 4 vCPUs (Intel Xeon).", "r²SCAN relaxation of the glass in our DFT code, 6 runs (119 atoms): 115 to 256 s each on 16 vCPUs (AMD EPYC).", "levels of the glass in our DFT code, once with HSE06 and twice with dielectric-dependent PBE0, 6 runs (119 atoms): 164 to 231 s each on 16 vCPUs (AMD EPYC)."]}